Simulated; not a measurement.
{"formula": "Ca2CeThN4", "space_group": "P2/m", "property": "spin–orbit splittings at the band edges", "method": {"name": "r²SCAN with spin–orbit coupling", "program": "dft", "known_error": "In our tests on 11 semiconductors with no atom heavier than tellurium, r²SCAN's split-off energies were typically 5% under the measured ones (in Carrier and Wei, arXiv:cond-mat/0403409), while its gaps are usually too narrow, and its spin splittings have had only one test against measurement (Sakano et al., arXiv:1205.3005)."}, "notes": ["The bands, and so the gap, were made self-consistent with spin–orbit coupling, with no atom moved.", "The crystal has an inversion, which with time reversal keeps every level twofold, so no band's spins are split.", "Coordinates of k are in the reciprocal axes of the conventional cell.", "The remaining notes are on the crystal's structure and ground state.", "The gap in r²SCAN is typically 20 to 30% too narrow, by our tests.", "With spin–orbit coupling a gap in r²SCAN is usually too narrow, so it needn't be nearer the real one than the gap without."], "structure": {"cell": {"a": 6.116, "b": 3.617, "c": 6.26, "beta": 109.93}, "sites": [["Ca", "1a", 0, 0, 0], ["Ca", "1f", 0, 0.5, 0.5], ["Ce", "1e", 0.5, 0.5, 0], ["Th", "1g", 0.5, 0, 0.5], ["N", "2m", 0.2773, 0, 0.7627], ["N", "2n", 0.2756, 0.5, 0.2546]], "relaxed_in": "r²SCAN", "starting_structure": "a calculated one from the Alexandria database"}, "values": {"r²SCAN_gap_without_the_coupling_eV": 1.38, "r²SCAN_gap_with_the_coupling_eV": 1.11, "valence_top_at": "zone-boundary point k = (0.5, 0.5, −0.5)", "conduction_bottom_at": "zone-boundary point k = (0.5, 0, −0.5)", "valence_spin_splitting_meV": 0, "valence_spin_splitting_coefficient_α_eV_Å": 0, "conduction_spin_splitting_meV": 0, "conduction_spin_splitting_coefficient_α_eV_Å": 0}, "ground_state": {"method": "r²SCAN", "program": "dft", "energy_above_hull_meV_per_atom": 12, "magnetic_order": "none"}, "notes_on_the_results": {"notes": ["Without the coupling, neither edge is a threefold level that lies clear of the other bands, so no split-off energy is given."]}, "run_times": {"this_property": ["r²SCAN+SOC single point with band energies (8 atoms, 80 k-points, with a search for the band edges over many further k-points): 10 s on 16 vCPUs (Intel Xeon)."]}}